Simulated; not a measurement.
{"formula": "Sr4HfZr3O12", "space_group": "P-1", "property": "refractive index and optical absorption", "method": {"name": "r²SCAN by independent particles, moved to HSE06's gap, without excitons, local fields, phonons or spin–orbit coupling", "program": "dft", "known_error": "In our tests on 54 crystals with direct gaps over 1.2 eV, it missed the refractive index measured below the gap by 3% on average, while Abbe numbers were about a quarter too high, and absorption near the edge was often only half the measured."}, "notes": ["The remaining notes are on the crystal's structure and ground state.", "The gap in r²SCAN is typically 20 to 30% too narrow, by our tests."], "values": {"refractive_index_at_long_wavelengths": 1.98, "electronic_permittivity": 3.9, "refractive_index_at_589_nm": 2.01, "refractive_index_at_589_nm_by_polarisation": {"at 27° from c": 2.01, "at 27° from b": 2.01, "along a": 2.02}, "birefringence_at_long_wavelengths": 0.01, "birefringence_at_589_nm": 0.011, "abbe_number": 40, "onset_of_direct_absorption_at_1_per_μm_eV": 5.57, "onset_above_band_gap_eV": 0.17, "onset_of_direct_absorption_at_10_per_μm_eV": 5.89, "direct_absorption_at_589_nm_per_μm": 0, "efficiency_of_an_ideal_solar_cell_0.5_μm_thick_by_direct_absorption_percent": 0.0}, "structure": {"cell": {"a": 5.787, "b": 5.829, "c": 8.198, "alpha": 89.99, "beta": 89.99, "gamma": 90}, "sites": [["Sr", "2i", 0.0065, 0.5296, 0.7507], ["Sr", "2i", 0.4936, 0.0294, 0.7507], ["Hf", "1a", 0, 0, 0], ["Zr", "1b", 0, 0, 0.5], ["Zr", "1e", 0.5, 0.5, 0], ["Zr", "1h", 0.5, 0.5, 0.5], ["O", "2i", 0.0727, 0.0174, 0.2489], ["O", "2i", 0.2135, 0.2862, 0.5385], ["O", "2i", 0.2158, 0.2821, 0.9617], ["O", "2i", 0.2821, 0.784, 0.9615], ["O", "2i", 0.2864, 0.7863, 0.5389], ["O", "2i", 0.4265, 0.5181, 0.2498]], "relaxed_in": "r²SCAN", "starting_structure": "a guess, made by putting other elements into another crystal's structure, and relaxing or resizing it with learned potentials"}, "ground_state": {"method": "r²SCAN", "program": "dft", "energy_above_hull_meV_per_atom": 0, "magnetic_order": "none"}, "notes_on_the_results": {"notes": ["Every transition is moved up by 1.05 eV, which makes the least direct gap 5.44 eV, as in HSE06. The band gap in HSE06 is 5.40 eV, and without phonons nothing is absorbed between the two.", "The transition across r²SCAN's least direct gap, at Γ, is forbidden or nearly so: its Kane energy 2|p|²/m is under 0.01 eV. The first transition at that point whose mean Kane energy is 1 eV or more lies 0.16 eV higher.", "The polarisations' onsets lie close together: their spread, from where one reaches 1 per μm to where all do, is 0.04 eV.", "Up to 12 eV, the mean ε₂, smoothed, has peaks of 5.3 at 8.2 eV, 5.2 at 10.0 eV and 5.0 at 11.8 eV.", "The onsets share the error of HSE06's gap. In our tests on crystals other than halides to which it gave 4 to 6 eV, HSE06 missed 14 measured band gaps by 0.4 eV on average, nearly always too narrow, and 28 edges of absorption by as much, either way."]}, "run_times": {"this_property": ["HSE06 single point with band energies (20 atoms, 24 k-points, bands at 5 k-points): 35 s on 16 vCPUs (AMD EPYC).", "r²SCAN single point with independent-particle optics, 2 runs (20 atoms, 64 k-points): 21 s (1 k-point for the optics, 75 empty bands) and 9.0 min (100 empty bands) on 16 vCPUs (AMD EPYC).", "Together these used 2.6 vCPU-hours."]}}